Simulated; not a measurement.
{"title": "A matched pair for the selective deposition of Ru: Ru(tmm)(CO)₃, with BuSH as the inhibitor, on O-covered Mo and on SiO₂", "precursor": "Ru(tmm)(CO)₃ [tricarbonyl(trimethylenemethane)ruthenium]", "inhibitor": "BuSH [butanethiol]", "series": ["Selective deposition: Ru(tmm)(CO)₃ [tricarbonyl(trimethylenemethane)ruthenium], after BuSH [butanethiol], on two surfaces. The first is each member in turn, and the second is amorphous SiO₂ with 4.1 OH per nm²"], "method": "Plane-wave PAW DFT, on periodic slabs. Learned potentials quenched any glass and proposed the poses and paths, and r²SCAN+rVV10 refined the lowest, so it gives the structures, bond lengths and charges. The other functionals' energies are single points on those structures, with hybrids only where the slab has a gap. A lower pose or path may exist, and only a few sorts of first reaction were searched. On a layer those were up to three sorts at what is left of the surface, and one attack on the inhibitor.", "known_errors": "Such calculations failed our test of whether they predict a measured selectivity. A kinetic rule, which we fixed beforehand, turned their energies into a call of growth on one surface, on the other, or with no selectivity. It was right for 22 of 50 published cases (44%), where always saying “no selectivity” is right for 25. Of the 25 selective cases it got 6 and had 3 backwards, and it called 9 of the other 25 selective. Where all the functionals agreed it was right for 19 of 38. On 24 further cases it got 11, as does that same guess. This tests the slabs, the energies and that rule together, and says nothing of any one energy's accuracy. The simpler comparisons of rates that are given here weren't tested themselves, and neither they nor the methods' agreement should be read as a forecast of whether or where a film grows. Each surface is one small, ideal patch, which is taken to stay as it is. A rate is that of the most reactive site that was found, however scarce, so a face with few such sites can seem as reactive as one with many. Steps, grain boundaries, dirt, later reactions, the precursor's decomposition in the gas and the growth of nuclei are left out, so a ratio of first steps' rates isn't a film's selectivity. This method's transition states missed our check against measurements: r²SCAN+rVV10 put 18 of 19, mostly of small molecules on silicon and metals, lower against the gas than experiments do, and was off by 0.38 eV on average (76% of their mean size, or 3.7 decades in a rate at 250 °C), and rev-vdW-DF2 by 0.30 eV (59%). A second check judged r²SCAN+rVV10's mean errors by pass marks that we fixed beforehand. Its measurements are mostly of small molecules, and its desorptions mostly of weakly bound ones, near 200 K. The 55 free-energy barriers to desorption from metals were 22% off, mostly too high, which passes, but is no better than guessing one value for all (rev-vdW-DF2 was 30% off, mostly too low, and misses). Without Au and Ag r²SCAN+rVV10's error is 32%, which would miss. The 31 on bare oxides and graphite were 18% off, which passes (rev-vdW-DF2 was 29% off, and misses). The 20 prefactors of desorption were 1.5 decades off, mostly too high, which only just passes, but is no better than guessing one value for all. The 16 free-energy barriers to a first reaction on metals were 26% off, mostly too low, which misses (rev-vdW-DF2 was 26% off, mostly too low, and misses). The 14 free-energy barriers to a layer's decomposition on metals were 51% off, mostly too high, which misses, and is no better than guessing one value for all (rev-vdW-DF2 was 50% off, and misses). The worst was four times too high, in a perfect layer that left its fragments no free site, and 3 more layers gave no value. The 10 chances that a precursor reacts at a collision were 4.2 decades off, too high in 8, which misses, and is no better than guessing one value for all (rev-vdW-DF2 was 4.0 decades off, too high in 8, and misses). About half of those references are our estimates from the dose that saturates a face, whereas the calculation is for its best site. The 12 chances that H₂ or CH₄ reacts at a collision with a metal were 1.6 decades off, too high in 12, which passes (rev-vdW-DF2 was 1.0 decades off, too high in 10, and passes). The 43 full layers' densities were 27% off, which misses. On metals the outcome was right for 42 of 43 molecules that react on heating, and 18 of 27 that leave whole, which misses. Another 5 of its slowest cases hadn't ended. No rate was checked for a precursor of Mo, Ru or Hf, on a native oxide, or for any precursor on a layer. The SiO₂ slab isn't in its lowest form. The values here count from the slab as it was prepared, unless they say otherwise.", "definitions": "Energies are electronic ones, in eV, with no zero-point term. A binding energy, a top and a reaction energy count from the surface and the molecule apart, and are negative where they lie lower. A reaction's top is its highest saddle, or what stands in for one, and its products may lie higher still. Its barrier is that top above the whole molecule's bound state, as it's given. No barrier was searched between that state and the gas or a path's start, so the desorption barrier is taken as the binding's size. A reaction's values are those of the site where its path was followed, and its product may lie lower at another. A table of the fastest reaction's rates takes each method's own fastest at each temperature. But on a layer each reaction's way in from the gas was followed too, and gives the top where it's the harder step. A layer's loss counts from the intact layer, with any co-reactant apart. It's that of one of the better-held molecules, so a weaker one may go sooner, and the last ones later. A method that has no value for it is given r²SCAN+rVV10's in the fates. Those and the uptakes are a freshly dosed layer's, before any co-reactant. A star marks what is bound to the surface, and ·H a molecule or ligand that has taken up a hydrogen.", "rates": {"about": "Rates are by transition-state theory, from each named method's energies on r²SCAN+rVV10's structures, with a value for each temperature. The spread is the range of the methods' logarithms. rev-vdW-DF2 and optB88-vdW are close kin, so their agreement shows little. Gases are ideal, with their translation, rigid rotation, symmetry number and spin. Calculated vibrations are r²SCAN+rVV10's harmonic ones, of the whole molecule and of the surface's light atoms that it engages. A small imaginary one counts as real, and any under 50 cm⁻¹ is raised to that. Estimated vibrations come from a rule of ours, which turns a gas's rigid motions into soft vibrations and is fitted to calculated ones, so their prefactors are only typical ones. On 919 calculated states, most of them outside that fit, it misses the free energy's thermal part by 12% on average (about 13-fold in a rate at 280 °C), and by far more with bulky ligands, so it's shifted to match a like calculated state where there is one. For a bulky precursor that is bonded or reacting on an insulator's layer, that shift instead comes from fits of ours to how tightly its structure is held, made on about 4,000 calculated states. With each face left out in turn, they miss those states' thermal part by 5% on average (about threefold in a rate at 250 °C). They're less sure in the most crowded states, and at a top that is no saddle. On a conductor's layer the same fits are used, and are less sure, since they were made on insulators. They're corrected there by half of their mean miss on the clean face, for that precursor or else for others. Every site is taken to cover 0.2 nm², to match the calculated one, to ignore its neighbours and to trap each molecule that strikes it while it's empty. Desorption follows from that by detailed balance. “At once” marks a constant over kT/h, about 10¹³ s⁻¹, where this theory fails and no spread is given. A reaction's rate is how fast an unreacted site is converted for good, if that were its only reaction. A product can fall back until its by-product leaves, or until a further step uses it up, which is assumed to take a second. Only the time that a site spends unreacted is counted, so a rate can exceed that step's. A layer's group that leaves as a molecule counts as lost only once it's in the gas. An H atom that splits off an arriving molecule on a metal is assumed not to return. The rate includes the wait for a molecule, so it can't exceed the collisions, and methods that all reach that limit may still differ on the barrier. Tunnelling, other conformers and a weakly bound molecule's free gliding are left out, so the spread isn't the whole error. These are single steps on an ideal face, and not rates of growth.", "celsius": [150, 250, 350], "pressures_Pa": {"precursor": 10, "inhibitor": 100}}, "surfaces": {"O-covered Mo": {"is": "Mo(110), with half a layer of O in threefold hollows (2×1)", "note": "The pattern of O is borrowed from W(110).", "work_function_eV": {"r²SCAN+rVV10": 5.17}}, "SiO₂": {"is": "amorphous SiO₂ with 4.1 OH per nm²", "note": "This is one patch of 1.5 nm² of one glass, whose sites differ from each other and from other patches'. It has strained small rings, and hollows about 5 Å deep.", "its_form_here": "These are the values of another form of the surface, 0.02 eV below the prepared one in r²SCAN+rVV10, to which it relaxed once a molecule was taken off.", "slab's_band_edges_from_the_vacuum_eV": {"r²SCAN+rVV10": {"highest_filled": -7.92, "lowest_empty": -1.73}, "HSE06-D3(BJ)": {"highest_filled": -8.86, "lowest_empty": -1.55}}}}, "precursor_on_the_clean_surfaces": {"O-covered Mo": {"cell": "1.12 nm², 72 atoms before the gas, 3×3 k-points and 540 eV", "doubts": ["Some of these results are doubtful; see the notes after them."], "whole_molecule": {"held_by": "4 bonds between its C and the face's Mo, 3 bonds between its O and the face's Mo and 1 bond between its Ru and the face's Mo", "shortest_distances_Å": {"its C to the face's Mo": 2.2, "its O to the face's Mo": 2.16, "its Ru to the face's Mo": 3.04}, "its_most_stretched_bond": "C–O, by 14%", "bader_charge_of_the_bound_molecule_e": -1.03, "binding_energy_eV": {"r²SCAN+rVV10": -1.01, "rev-vdW-DF2": -0.69, "optB88-vdW": -0.71, "spread": "0.32 eV (32%)"}, "vibrations": "calculated"}, "fastest_reaction_by_r²SCAN+rVV10_at_250_C": {"equation": "Ru(tmm)(CO)₃ → C₇H₅O₃Ru* + H*, by C–H scission, on the face's metal atoms", "doubts": ["Some of these results are doubtful; see the notes after them."], "sort": "scission of one of its C–H bonds on the face's metal atoms", "lengths_at_its_top_Å": {"C–H, parting": 1.12}, "bader_charge_of_the_gas's_atoms_at_its_end_e": -0.51, "barrier_eV": {"r²SCAN+rVV10": 1.05, "rev-vdW-DF2": 0.92, "optB88-vdW": 0.8, "spread": "0.25 eV (24%)"}, "top_eV": {"r²SCAN+rVV10": 0.04, "rev-vdW-DF2": 0.23, "optB88-vdW": 0.09, "spread": "0.19 eV"}, "reaction_energy_eV": {"r²SCAN+rVV10": -1.06, "rev-vdW-DF2": -0.73, "optB88-vdW": -0.8, "spread": "0.33 eV (31%)"}, "vibrations": "calculated", "log10_prefactor_per_second_at_250_C": 14.2, "notes_on_the_results": {"doubts": ["By r²SCAN+rVV10 at 250 °C its H could return within a second, so its rate holds only if that H is carried off.", "Its saddle is very loose, or another motion's."]}}, "log10_rate_of_the_fastest_reaction_per_site_per_second": {"r²SCAN+rVV10": [-1.0, -1.5, -1.4], "rev-vdW-DF2": [-3.9, -3.3, -2.9], "optB88-vdW": [-2.2, -1.9, -1.7], "spread": [2.9, 1.8, 1.5]}, "other_reactions": [{"equation": "Ru(tmm)(CO)₃ → Ru(CO)₃* + tmm*", "doubts": ["Some of these results are doubtful; see the notes after them."], "r²SCAN+rVV10": {"reaction_energy_eV": -1.24}, "notes_on_the_results": {"doubts": ["At 250 °C its product mostly falls back.", "On its path the molecule comes near its periodic image, so the values include that contact.", "Its reaction energy is that of a lower form of the product, to which no way was calculated."]}}, {"equation": "Ru(tmm)(CO)₃ → Ru(tmm)(CO)₂* + CO*", "r²SCAN+rVV10": {"reaction_energy_eV": -1.22}, "notes_on_the_results": {"doubts": ["At 250 °C its product mostly falls back."]}}, {"equation": "Ru(tmm)(CO)₃ → RuC₆H₆O₂* + CO*", "r²SCAN+rVV10": {"top_eV": -0.46, "reaction_energy_eV": -1.22}, "notes_on_the_results": {"doubts": ["At 250 °C its product mostly falls back."]}}], "notes_on_the_results": {"doubts": ["The lowest pose, at -1.82 eV in r²SCAN+rVV10, has one of the molecule's own bonds open. It isn't taken as the bound molecule, as a reaction's path opens such a bond on its way. That can be easy, and a molecule that settles in that pose is held more firmly, and may face higher barriers, than is given."]}}, "SiO₂": {"cell": "1.45 nm², 101 atoms before the gas, 1×1 k-points and 540 eV", "whole_molecule": {"held_by": "1 hydrogen bond between its O and the face's H", "shortest_distances_Å": {"its O to the face's H": 2.04}, "bader_charge_of_the_bound_molecule_e": 0.04, "binding_energy_eV": {"r²SCAN+rVV10": -0.86, "rev-vdW-DF2": -0.73, "optB88-vdW": -1.06, "HSE06-D3(BJ)": -0.93, "ωB97M-V": -0.89, "spread": "0.33 eV (38%)"}, "vibrations": "calculated", "desorption": {"log10_prefactor_per_second_at_250_C": 17.6, "log10_rate_constant_per_second": {"r²SCAN+rVV10": [8.8, 10.5, 11.6], "rev-vdW-DF2": [10.3, 11.7, 12.7], "optB88-vdW": [6.3, 8.5, 9.9], "HSE06-D3(BJ)": [7.9, 9.8, 11.0], "ωB97M-V": [8.4, 10.2, 11.4], "spread": [4.0, 3.2, 2.8]}}}, "fastest_reaction_by_r²SCAN+rVV10_at_250_C": {"equation": "O–H* + Ru(tmm)(CO)₃ → O–Ru(CO)₃(tmm·H)*", "doubts": ["Some of these results are doubtful; see the notes after them."], "sort": "addition of the face's O–H to its tmm ligand and its Ru", "lengths_at_its_top_Å": {"O–H, parting": 1.51, "H–C, forming": 1.3, "Ru–O, forming": 3.41}, "bader_charge_of_the_gas's_atoms_at_its_end_e": 0.73, "barrier_eV": {"r²SCAN+rVV10": 1.03, "rev-vdW-DF2": 0.96, "optB88-vdW": 0.96, "HSE06-D3(BJ)": 1.05, "ωB97M-V": 1.02, "spread": "0.09 eV (9%)"}, "top_eV": {"r²SCAN+rVV10": 0.17, "rev-vdW-DF2": 0.24, "optB88-vdW": -0.1, "HSE06-D3(BJ)": 0.12, "ωB97M-V": 0.13, "spread": "0.34 eV (200%)"}, "reaction_energy_eV": {"r²SCAN+rVV10": -1.23, "rev-vdW-DF2": -1.05, "optB88-vdW": -1.39, "HSE06-D3(BJ)": -1.19, "ωB97M-V": -1.33, "spread": "0.34 eV (28%)"}, "vibrations": "calculated", "log10_prefactor_per_second_at_250_C": 12.0, "notes_on_the_results": {"doubts": ["By r²SCAN+rVV10 at 250 °C its product mostly falls back, so its rate rests on the assumed further step, and would be higher if that is quicker.", "Its reaction energy is that of a lower form of the product, to which no way was calculated."]}}, "log10_rate_of_the_fastest_reaction_per_site_per_second": {"r²SCAN+rVV10": [-3.4, -3.8, -5.5], "rev-vdW-DF2": [-4.3, -5.5, -6.9], "optB88-vdW": [-0.3, -2.2, -4.2], "HSE06-D3(BJ)": [-2.8, -4.1, -5.8], "ωB97M-V": [-3.0, -3.0, -4.6], "spread": [4.0, 3.3, 2.7]}, "other_reactions": [{"equation": "Ru(tmm)(CO)₃ → Ru(tmm)(CO)₂* + CO", "doubts": ["Some of these results are doubtful; see the notes after them."], "r²SCAN+rVV10": {"reaction_energy_with_the_by_product_in_the_gas_eV": 0.93}, "notes_on_the_results": {"doubts": ["Its saddle is very loose, or another motion's."]}}]}}, "inhibitor_on_the_clean_surfaces": {"O-covered Mo": {"cell": "1.12 nm², 72 atoms before the gas, 3×3 k-points and 540 eV", "whole_molecule": {"held_by": "1 bond between its S and the face's Mo", "shortest_distances_Å": {"its S to the face's Mo": 2.59}, "bader_charge_of_the_bound_molecule_e": 0.12, "binding_energy_eV": {"r²SCAN+rVV10": -1.45, "rev-vdW-DF2": -1.29, "optB88-vdW": -1.4, "spread": "0.16 eV (11%)"}, "vibrations": "calculated", "desorption": {"log10_prefactor_per_second_at_250_C": 17.8, "log10_rate_constant_per_second": {"r²SCAN+rVV10": [1.7, 4.8, 6.9], "rev-vdW-DF2": [3.5, 6.3, 8.1], "optB88-vdW": [2.2, 5.2, 7.2], "spread": [1.8, 1.5, 1.2]}}}, "fastest_reaction_by_r²SCAN+rVV10_at_250_C": {"equation": "BuSH → SBu* + H*, by S–H scission, with the H going to the face's O", "doubts": ["Some of these results are doubtful; see the notes after them."], "sort": "scission of its S–H bond at the face's O", "lengths_at_its_top_Å": {"S–H, parting": 1.52, "H–O, forming": 1.4}, "bader_charge_of_the_gas's_atoms_at_its_end_e": 0.19, "barrier_eV": {"r²SCAN+rVV10": 0.29, "rev-vdW-DF2": 0.28, "optB88-vdW": 0.35, "spread": "0.07 eV (24%)"}, "top_eV": {"r²SCAN+rVV10": -1.15, "rev-vdW-DF2": -1.01, "optB88-vdW": -1.05, "spread": "0.14 eV (12%)"}, "vibrations": "calculated", "log10_prefactor_per_second_at_250_C": 13.0, "notes_on_the_results": {"doubts": ["By r²SCAN+rVV10 at 250 °C its H could return within a second, so its rate holds only if that H is carried off."]}}, "log10_rate_of_the_fastest_reaction_per_site_per_second": {"r²SCAN+rVV10": [5.4, 5.4, 5.3], "rev-vdW-DF2": [5.4, 5.4, 5.3], "optB88-vdW": [5.4, 5.4, 5.3], "spread": [0.0, 0.0, 0.0]}, "other_reactions": [{"equation": "BuSH → SBu* + H*, by S–H scission, on the face's metal atoms", "doubts": ["Some of these results are doubtful; see the notes after them."], "notes_on_the_results": {"doubts": ["Its reaction energy is that of a lower form of the product, to which no way was calculated."]}}]}, "SiO₂": {"cell": "1.45 nm², 101 atoms before the gas, 1×1 k-points and 540 eV", "whole_molecule": {"held_by": "2 hydrogen bonds between its S and the face's H", "shortest_distances_Å": {"its S to the face's H": 2.17}, "bader_charge_of_the_bound_molecule_e": 0.09, "binding_energy_eV": {"r²SCAN+rVV10": -0.94, "rev-vdW-DF2": -0.9, "optB88-vdW": -1.14, "HSE06-D3(BJ)": -1.03, "ωB97M-V": -0.94, "spread": "0.24 eV (26%)"}, "vibrations": "calculated", "desorption": {"log10_prefactor_per_second_at_250_C": 17.4, "log10_rate_constant_per_second": {"r²SCAN+rVV10": [7.6, 9.5, 10.8], "rev-vdW-DF2": [8.1, 9.9, 11.1], "optB88-vdW": [5.2, 7.5, 9.1], "HSE06-D3(BJ)": [6.5, 8.6, 10.0], "ωB97M-V": [7.6, 9.5, 10.8], "spread": [2.9, 2.4, 2.0]}}}, "fastest_reaction_by_r²SCAN+rVV10_at_250_C": {"equation": "OH* + BuSH → SBu* + H₂O", "sort": "condensation of its S–H with the face's O–H group", "lengths_at_its_top_Å": {"S–H, parting": 1.68, "Si–O, parting": 1.74, "H–O, forming": 1.16, "Si–S, forming": 2.47}, "barrier_eV": {"r²SCAN+rVV10": 1.61, "rev-vdW-DF2": 1.58, "optB88-vdW": 1.62, "HSE06-D3(BJ)": 1.64, "ωB97M-V": 1.73, "spread": "0.15 eV (9%)"}, "top_eV": {"r²SCAN+rVV10": 0.67, "rev-vdW-DF2": 0.68, "optB88-vdW": 0.47, "HSE06-D3(BJ)": 0.61, "ωB97M-V": 0.79, "spread": "0.32 eV (48%)"}, "desorption_barrier_of_the_by_product_eV": {"r²SCAN+rVV10": 0.2, "rev-vdW-DF2": 0.06, "optB88-vdW": 0.13, "HSE06-D3(BJ)": 0.06, "ωB97M-V": 0.17, "spread": "0.14 eV (70%)"}, "vibrations": "calculated", "log10_prefactor_per_second_at_250_C": 11.9}, "log10_rate_of_the_fastest_reaction_per_site_per_second": {"r²SCAN+rVV10": [-8.5, -7.0, -5.9], "rev-vdW-DF2": [-8.6, -7.1, -6.0], "optB88-vdW": [-6.6, -5.1, -4.3], "HSE06-D3(BJ)": [-7.8, -6.4, -5.4], "ωB97M-V": [-10.0, -8.1, -6.9], "spread": [3.4, 3.0, 2.6]}, "other_reactions": [{"equation": "BuSH → SBu* + H*, by S–H scission, opening one of the face's Si–O bonds", "notes_on_the_results": {"doubts": ["At 250 °C its product mostly falls back.", "A path with a saddle 0.12 eV lower was passed over, for its poorer product or its other stages."]}}]}}, "inhibitor_layers": {"O-covered Mo": {"form": "a layer of C₄H₉S from BuSH, held by S–Mo bonds (BuSH → C₄H₉S* + ½ H₂)", "molecules_in_the_cell": 9, "molecules_per_nm2": 5.0, "height_Å": 6.5, "bonds_to_the_face": {"S–Mo": {"for_each_molecule": 2.7, "mean_Å": 2.5}}, "share_of_the_face_hidden_from_above": 0.96, "widest_opening_from_above_Å": 1.0, "widest_opening_with_one_missing_Å": 2.4, "energy_of_adding_the_first_eV": {"r²SCAN+rVV10": -2.22, "rev-vdW-DF2": -2.04, "optB88-vdW": -2.07, "spread": "0.18 eV (8%)"}, "loss_by_heat": {"equation": "C₄H₉S* → C₄H₉* + S*", "doubts": ["Some of these results are doubtful; see the notes after them."], "top_eV": {"r²SCAN+rVV10": 1.01, "rev-vdW-DF2": 0.94, "optB88-vdW": 1.0, "spread": "0.07 eV (7%)"}, "reaction_energy_eV": {"r²SCAN+rVV10": 0.31, "rev-vdW-DF2": 0.38, "optB88-vdW": 0.47, "spread": "0.16 eV (52%)"}, "vibrations": "calculated and estimated", "log10_rate_of_crossing_its_top_per_molecule_per_second": {"r²SCAN+rVV10": [1.3, 3.6, 5.1], "rev-vdW-DF2": [2.1, 4.2, 5.6], "optB88-vdW": [1.5, 3.7, 5.2], "spread": [0.8, 0.6, 0.5]}, "notes_on_the_results": {"doubts": ["By r²SCAN+rVV10 at 250 °C its product mostly falls back, so its rate of crossing is an upper limit on its decomposing by this path.", "In C₄H₉S* → C₄H₉* + S* nothing was followed to the gas. Its products lie where the path ended, which may be far above their lowest places. So the molecule may decompose nearly as fast as it crosses that top.", "The layer is crowded, in that its weakest molecule gains 1.1 eV less than a lone one in r²SCAN+rVV10. Any one molecule's loss can relieve that, so a fast loss may only thin the layer."]}}}, "SiO₂": {"form": "a layer of C₄H₉S from BuSH, held by S–Si bonds, in place of some of the face's OH (BuSH + OH* → C₄H₉S* + H₂O)", "molecules_in_the_cell": 5, "molecules_per_nm2": 3.4, "height_Å": 3.5, "bonds_to_the_face": {"S–Si": {"for_each_molecule": 1.0, "mean_Å": 2.11}}, "share_of_the_face_hidden_from_above": 0.94, "widest_opening_from_above_Å": 1.6, "widest_opening_with_one_missing_Å": 2.4, "face's_protons_left_in_the_cell": {"O–H": 1}, "energy_of_adding_the_first_eV": {"r²SCAN+rVV10": 0.24, "rev-vdW-DF2": 0.19, "optB88-vdW": 0.06, "HSE06-D3(BJ)": 0.06, "ωB97M-V": 0.2, "spread": "0.18 eV (75%)"}, "notes_on_the_results": {"doubts": ["By r²SCAN+rVV10 this form wouldn't be taken up in 100 s at 100 Pa and then stay for a second, between 100 and 300 °C, so the layer may not form.", "At 200 °C, with the inhibitor at 100 Pa and what it gives off at 0.1 Pa, this layer's free energy is about 1.7 eV a cell above that of the clean face, by r²SCAN+rVV10 and a lone molecule's thermal terms. So it would fill only with more of the inhibitor, or less of that gas."]}}}, "precursor_on_a_full_layer": {"O-covered Mo": {"note": "These take the layer as given, though r²SCAN+rVV10 doesn't show it to stay at 150 or 250 or 350 °C.", "cell": "1.82 nm², with 243 atoms in the slab and its layer, 2×2 k-points and a cutoff of 540 eV", "not_searched": ["The clean face's reaction Ru(tmm)(CO)₃ → C₇H₅O₃Ru* + H*, by C–H scission, on the face's metal atoms wasn't searched here.", "The clean face's reaction Ru(tmm)(CO)₃ → Ru(CO)₃* + tmm* wasn't searched here."], "whole_molecule": {"held_by": "no bond or hydrogen bond, going by distances", "shortest_distances_Å": {"its C to an inhibitor's H": 2.54}, "height_of_its_Ru_above_the_undisturbed_layer's_highest_heavy_atom_Å": 1.9, "bader_charge_of_the_bound_molecule_e": 0.0, "binding_energy_eV": {"r²SCAN+rVV10": -0.56, "rev-vdW-DF2": -0.48, "optB88-vdW": -0.73, "spread": "0.25 eV (45%)"}, "vibrations": "estimated", "desorption": {"log10_rate_constant_per_second": {"r²SCAN+rVV10": [12.2, "at once", "at once"], "rev-vdW-DF2": ["at once", "at once", "at once"], "optB88-vdW": [10.1, 11.6, 12.5]}}}, "fastest_reaction_by_r²SCAN+rVV10_at_250_C": {"equation": "Ru(tmm)(CO)₃ → Ru(tmm)(CO)₂* + CO*", "doubts": ["Its way in between the inhibitors wasn't followed all the way from the gas, and may have a higher point."], "sort": "scission of its Ru–CO bond", "lengths_at_its_top_Å": {"Ru–C, parting": 3.48}, "barrier_eV": {"r²SCAN+rVV10": 3.16, "rev-vdW-DF2": 3.36, "optB88-vdW": 3.19, "spread": "0.20 eV (6%)"}, "reaction_energy_eV": {"r²SCAN+rVV10": 0.9, "rev-vdW-DF2": 1.13, "optB88-vdW": 0.89, "spread": "0.24 eV (27%)"}, "vibrations": "estimated", "log10_prefactor_per_second_at_250_C": 12.0}}, "SiO₂": "It wasn't calculated, since this layer isn't shown to stay at any of these temperatures, by any of the methods."}, "precursor_on_a_layer_with_one_molecule_missing": {"O-covered Mo": {"note": "These take the layer as given, though r²SCAN+rVV10 doesn't show it to stay at 150 or 250 or 350 °C.", "cell": "1.82 nm², with 229 atoms in the slab and its layer, 2×2 k-points and a cutoff of 540 eV", "not_searched": ["The clean face's reaction Ru(tmm)(CO)₃ → C₇H₅O₃Ru* + H*, by C–H scission, on the face's metal atoms wasn't searched here.", "The clean face's reaction Ru(tmm)(CO)₃ → Ru(CO)₃* + tmm* wasn't searched here.", "The products of scission of its Ru–CO bond didn't keep their bonds as DFT relaxed them."], "whole_molecule": {"held_by": "no bond or hydrogen bond, going by distances", "shortest_distances_Å": {"its O to an inhibitor's H": 2.4}, "height_of_its_Ru_above_the_undisturbed_layer's_highest_heavy_atom_Å": 1.3, "bader_charge_of_the_bound_molecule_e": -0.01, "binding_energy_eV": {"r²SCAN+rVV10": -0.47, "rev-vdW-DF2": -0.38, "optB88-vdW": -0.63, "spread": "0.25 eV (53%)"}, "vibrations": "estimated", "desorption": {"log10_rate_constant_per_second": {"r²SCAN+rVV10": ["at once", "at once", "at once"], "rev-vdW-DF2": ["at once", "at once", "at once"], "optB88-vdW": [11.4, 12.6, "at once"]}}}, "fastest_reaction_by_r²SCAN+rVV10_at_250_C": {"equation": "[C₄H₉S]* + Ru(tmm)(CO)₃ → [C₄H₉S]Ru(tmm)(CO)₂* + CO, where the inhibitor's group is in square brackets", "doubts": ["Its way in between the inhibitors wasn't followed all the way from the gas, and may have a higher point.", "Some of these results are doubtful; see the notes after them."], "sort": "an attack at a lone pair of the inhibitor's S", "lengths_at_its_top_Å": {"Ru–C, parting": 2.69, "Ru–S, forming": 3.06}, "barrier_eV": {"r²SCAN+rVV10": 2.23, "rev-vdW-DF2": 2.33, "optB88-vdW": 2.15, "spread": "0.18 eV (8%)"}, "top_eV": {"r²SCAN+rVV10": 1.75, "rev-vdW-DF2": 1.94, "optB88-vdW": 1.53, "spread": "0.41 eV (23%)"}, "reaction_energy_with_the_by_product_in_the_gas_eV": {"r²SCAN+rVV10": 1.25, "rev-vdW-DF2": 1.41, "optB88-vdW": 1.1, "spread": "0.31 eV (25%)"}, "desorption_barrier_of_the_by_product_eV": "The products lie under 0.1 eV higher apart than where the path ended, which may be a strained state.", "vibrations": "estimated", "log10_prefactor_per_second_at_250_C": 11.6, "notes_on_the_results": {"doubts": ["Its saddle wasn't followed down to the reactants and the products.", "The search met a form of the layer that lies 0.42 eV below the one that it was given, and its energies count from that."]}}, "log10_rate_of_the_fastest_reaction_per_site_per_second": {"r²SCAN+rVV10": [-23.4, -19.3, -16.5], "rev-vdW-DF2": [-25.7, -21.2, -18.1], "optB88-vdW": [-20.7, -17.2, -14.7], "spread": [5.0, 4.0, 3.4]}, "other_reactions": [{"equation": "Ru(tmm)(CO)₃ → RuC₆H₆O₂* + CO*", "doubts": ["Its way in between the inhibitors wasn't followed all the way from the gas, and may have a higher point.", "Some of these results are doubtful; see the notes after them."], "r²SCAN+rVV10": {"reaction_energy_eV": 0.48}, "notes_on_the_results": {"doubts": ["At 250 °C its product mostly falls back.", "Its saddle wasn't followed down to the reactants and the products.", "The search met a form of the layer that lies 0.42 eV below the one that it was given, and its energies count from that."]}}], "notes_on_the_results": {"doubts": ["The search met a form of the layer that lies 0.42 eV below the one that it was given, and its energies count from that."]}}, "SiO₂": "It wasn't calculated, since this layer isn't shown to stay at any of these temperatures, by any of the methods."}, "comparison": {"about": "These are calculated steps on ideal slabs, and no forecast of whether or where a film grows, even where the methods agree. A rule that we built on such steps called 22 of 50 published cases of selective deposition rightly (44%), where always saying “no selectivity” gets 25. What follows comes from the same states as the rates above. The precursor's uptake is how often an empty site gains it for at least a second. Where the bound molecule stays that long, every collision is assumed to count, less any that a calculated saddle before that state turns back. Otherwise it's the collisions times the chance of its likeliest reaction that leaves its central atom there. It has a range where a product can fall back or carry that atom off, or where the whole molecule, if it ignored its neighbours, would fill most sites but leaves within a second, as the further step that uses that state up takes a second or no time. Where r²SCAN+rVV10 has a by-product leave within that second, its calculated exit is the further step, and gives no range. By our own criterion the inhibitor stays where a lone molecule takes the layer's form within 100 s at 100 Pa, and then can't return to the gas within a second. A form that loses an H to a metal, or an acidic one to a bare metallic nitride's N or a metal's adsorbed O (whose hop to the metal is assumed), stays instead unless it's over 0.2 eV uphill in free energy, with that H adsorbed or gone as H₂ at 0.1 Pa, and always where we lack the H's energy. The layer is then taken to be complete, unless heat removes one of its molecules, or takes one over the top of a scission on a metal (other than a β hydrogen's), within a second, which may only thin it, and the precursor then has no rate. Nor has it where a form that wouldn't last crosses such a top, or loses one of two fragments other than H, sooner than it returns to the gas. Otherwise, where no form stays the surface is taken to be clean, though a few molecules may still break there, and where only another form does, whose layer wasn't calculated, the precursor has no rate. A layer is full by our own cut-off on what a further molecule gains, and a missing molecule's site is as it was before the inhibitor came. Further bonds, cross-links and reactions of a molecule's leftover ligands are left out, and only a few sorts of loss were searched. A form that has given off a by-product is assumed not to return, though on a hydroxylated oxide it might, by taking a neighbouring OH's proton.", "the_inhibitor's_fate": {"O-covered Mo": {"r²SCAN+rVV10": ["thins or decomposes", "thins or decomposes", "thins or decomposes"], "rev-vdW-DF2": ["thins or decomposes", "thins or decomposes", "thins or decomposes"], "optB88-vdW": ["thins or decomposes", "thins or decomposes", "thins or decomposes"]}, "SiO₂": {"r²SCAN+rVV10": ["reacts too slowly to stay", "reacts too slowly to stay", "reacts too slowly to stay"], "rev-vdW-DF2": ["reacts too slowly to stay", "reacts too slowly to stay", "reacts too slowly to stay"], "optB88-vdW": ["reacts too slowly to stay", "reacts too slowly to stay", "reacts too slowly to stay"], "HSE06-D3(BJ)": ["reacts too slowly to stay", "reacts too slowly to stay", "reacts too slowly to stay"], "ωB97M-V": ["reacts too slowly to stay", "reacts too slowly to stay", "reacts too slowly to stay"]}}, "log10_of_the_precursor's_uptake_on_O-covered Mo_over_that_on_SiO₂": {"without the inhibitor": {"r²SCAN+rVV10": ["2.4 to 7.5", "2.3 to 7.3", "1.5 to 8.3"], "rev-vdW-DF2": ["0.4 to 5.0", "0.5 to 5.9", "0.5 to 7.1"], "optB88-vdW": ["-1.9 to 3.2", "-1.4 to 4.4", "-1.1 to 5.8"], "spread": [4.3, 3.7, 2.6]}}, "at_250_C": {"the inhibitor": "By r²SCAN+rVV10, on O-covered Mo the inhibitor thins or decomposes, and on SiO₂ it reacts too slowly to stay. On O-covered Mo heat breaks up a better-held molecule of the layer in very roughly 10^-4 s (C₄H₉S* → C₄H₉* + S*, +0.3 eV), though its fragments may rejoin. What that leaves can differ from the calculated gap.", "without the inhibitor": "By r²SCAN+rVV10, on O-covered Mo the precursor is taken up by reacting (Ru(tmm)(CO)₃ → C₇H₅O₃Ru* + H*, by C–H scission, on the face's metal atoms), at about 10^-1 s⁻¹, or at about 10^4 s⁻¹ if the product of another path (Ru(tmm)(CO)₃ → Ru(CO)₃* + tmm*), which can fall back, is used up at once. On O-covered Mo that reaction may have an easier way than the one that is given, so the rate may be too low. On O-covered Mo that holds only if the H that it loses doesn't return. On SiO₂ the precursor is taken up by reacting (O–H* + Ru(tmm)(CO)₃ → O–Ru(CO)₃(tmm·H)*), at about 10^-4 s⁻¹. Its calculated uptake is at least tenfold faster on O-covered Mo by r²SCAN+rVV10, but left undecided between the two by rev-vdW-DF2 and optB88-vdW."}}, "run_times": {"about": "Measured hours of all the calculations that this pair draws on, most of which other records share. A card is a GPU.", "programs": ["dft", "dft", "PET-MAD-S 1.6.0", "dft-python", "simple-dftd3 1.7"], "r²SCAN+rVV10": {"core_hours": 2548.58}, "rev-vdW-DF2": {"core_hours": 261.28}, "optB88-vdW": {"core_hours": 291.5}, "HSE06-D3(BJ)": {"core_hours": 1.42, "card_hours": 0.14}, "ωB97M-V": {"core_hours": 5.22, "card_hours": 0.27}, "searches, and other runs": {"core_hours": 880.24, "card_hours": 0.29}}}